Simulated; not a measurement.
{"formula": "ZnCo(HPO3)2·5H2O", "space_group": "P-1", "property": "relaxed structure and formation energy", "method": {"name": "r²SCAN+U (U = 2.3 eV on Co)", "program": "dft", "known_error": "On oxides and halides with a U in our tests, it missed measured formation enthalpies by 0.03 eV per atom and volumes by 1% on average. Its competing phases and elements may have used any of our builds. Put on one zero, their energies agreed within 0.13 meV per atom in nine of ten, but about one magnetic run in fifty ended in another state."}, "notes": ["The hull is built from a list of measured and predicted phases of these elements, in the same method. Most of those were relaxed by a learned potential and then loosely by DFT, which in a few left the potential's cell as it was.", "The energies of the metals with a U, and of O₂, F₂ and Cl₂, each have a shift that is fitted to measured formation enthalpies.", "The formation energy leaves out zero-point energy, which matters with so much hydrogen.", "A label such as Co1 counts that element's sites, in the structure's order.", "Our list of phases has no other structure of this formula, so none was compared.", "In our tests on oxides, the gap in r²SCAN with a U missed measured ones by 0.5 eV on average, and was about as often too wide as too narrow.", "r²SCAN+U can choose the wrong magnetic order, or give one to a crystal that really has none."], "caution": "Some of these results are doubtful; see the notes after them.", "structure": {"cell": {"a": 7.488, "b": 7.602, "c": 9.411, "alpha": 88.89, "beta": 89.16, "gamma": 88.07}, "sites": [["Zn", "2i", -0.0014, 0.5022, 0.75], ["Co", "1a", 0, 0, 0], ["Co", "1h", 0.5, 0.5, 0.5], ["H", "2i", 0.0524, 0.8869, 0.2702], ["H", "2i", 0.0486, 0.0928, 0.2575], ["H", "2i", 0.2082, 0.1104, 0.4881], ["H", "2i", 0.2389, 0.2364, 0.9298], ["H", "2i", 0.2519, 0.7411, 0.594], ["H", "2i", 0.3402, 0.0613, 0.8864], ["H", "2i", 0.3675, 0.0163, 0.2105], ["H", "2i", 0.3928, 0.5885, 0.2449], ["H", "2i", 0.3993, 0.6782, 0.9722], ["H", "2i", 0.3982, 0.4153, 0.7637], ["H", "2i", 0.4323, 0.8269, 0.6358], ["H", "2i", 0.483, 0.8789, 0.2913], ["P", "2i", 0.1218, 0.2774, 0.4909], ["P", "2i", 0.2268, 0.6115, 0.9851], ["O", "2i", 0.0131, 0.7207, 0.633], ["O", "2i", 0.0295, 0.2875, 0.6368], ["O", "2i", 0.0955, 0.9859, 0.2115], ["O", "2i", 0.0873, 0.7534, 0.9536], ["O", "2i", 0.2159, 0.4682, 0.8711], ["O", "2i", 0.2176, 0.5332, 0.1364], ["O", "2i", 0.2529, 0.1114, 0.954], ["O", "2i", 0.2523, 0.4206, 0.4624], ["O", "2i", 0.3798, 0.7425, 0.573], ["O", "2i", 0.4869, -0.0032, 0.2485], ["O", "2i", 0.4995, 0.6243, 0.2955]], "relaxed_in": "r²SCAN+U (U = 2.3 eV on Co)", "before_relaxation": {"source": "a calculated one from the Materials Project", "space_group": "P-1", "cell": {"a": 7.586, "b": 7.711, "c": 9.529, "alpha": 88.88, "beta": 88.93, "gamma": 87.62}, "sites": [["Zn", "2i", 0.0007, 0.5038, 0.7515], ["Co", "1a", 0, 0, 0], ["Co", "1h", 0.5, 0.5, 0.5], ["H", "2i", 0.0394, 0.8805, 0.2722], ["H", "2i", 0.0413, 0.0868, 0.2633], ["H", "2i", 0.209, 0.1099, 0.4882], ["H", "2i", 0.2346, 0.2381, 0.9349], ["H", "2i", 0.2472, 0.7325, 0.5937], ["H", "2i", 0.3368, 0.0634, 0.8919], ["H", "2i", 0.3752, 0.0228, 0.207], ["H", "2i", 0.3887, 0.5928, 0.2429], ["H", "2i", 0.4002, 0.6765, 0.972], ["H", "2i", 0.4023, 0.4188, 0.7658], ["H", "2i", 0.4254, 0.8143, 0.6431], ["H", "2i", 0.4909, 0.8912, 0.2924], ["P", "2i", 0.1253, 0.2769, 0.4915], ["P", "2i", 0.2283, 0.6131, 0.986], ["O", "2i", 0.0114, 0.7215, 0.6309], ["O", "2i", 0.0354, 0.2885, 0.638], ["O", "2i", 0.0835, 0.9805, 0.2143], ["O", "2i", 0.0921, 0.7559, 0.9522], ["O", "2i", 0.2182, 0.4671, 0.8747], ["O", "2i", 0.2179, 0.5391, 0.138], ["O", "2i", 0.2514, 0.1139, 0.9613], ["O", "2i", 0.2566, 0.4154, 0.4624], ["O", "2i", 0.3758, 0.7366, 0.5742], ["O", "2i", 0.4945, 0.0058, 0.2456], ["O", "2i", 0.4967, 0.6234, 0.2943]]}}, "values": {"formation_energy_eV_per_atom": -1.387, "energy_above_hull_meV_per_atom": 12, "band_gap_eV": 3.95, "gap_is_direct": true, "least_direct_gap_eV": 3.95, "density_g_per_cm3": 2.32, "volume_Å3_per_atom": 9.91, "magnetic_order": "ferromagnetic", "kind_of_order_is_decided_in_this_method": false, "net_moment_μB_per_formula_unit": 3.0, "dimensions_of_bonding": 3, "is_polar": false, "nearest_neighbours_Å": {"H–O": 0.97, "H–P": 1.41, "P–O": 1.5, "Zn–O": 1.95, "Co–O": 2.01}, "neighbours": {"Zn": "4 O at 1.95 to 2.01 Å [ZnO₄ tetrahedron, angles 98 to 118°]", "Co1 and Co2": "6 O at 2.01 to 2.14 Å [CoO₆ octahedron, angles 84 to 96°]", "H1, H8 and H10": "1 O at 0.98 to 0.99 Å, facing 1 O at 1.70 to 1.74 Å (O–H···O 173 to 177°)", "H2, H4, H5, H6, H11 and H12": "1 O at 0.98 Å, facing 1 O at 1.81 to 1.93 Å (O–H···O 156 to 176°)", "H3 and H9": "1 P at 1.41 Å", "H7": "1 O at 0.97 Å, facing 1 O at 2.06 Å (O–H···O 153°)", "P1 and P2": "1 H at 1.41 Å and 3 O at 1.50 to 1.55 Å", "O1, O2, O5 and O6": "1 P at 1.53 to 1.55 Å and 1 Zn at 1.95 to 2.01 Å (P–O–Zn 111 to 126°)", "O3, O7, O9 and O11": "2 H at 0.98 to 0.99 Å (105 to 108° apart) and 1 Co at 2.12 to 2.14 Å", "O4 and O8": "1 P at 1.50 Å and 1 Co at 2.01 to 2.02 Å (P–O–Co 145°)", "O10": "2 H at 0.97 and 0.98 Å (103° apart)"}, "lowest_mixture_of_other_formulas": [{"formula": "Zn(H2PO4)2·2H2O", "space_group": "P2_1/c", "share_of_atoms": 0.778, "formation_energy_eV_per_atom": -1.643, "structure_is_from": "the Materials Project"}, {"formula": "H2O", "space_group": "Cmc2_1", "share_of_atoms": 0.111, "formation_energy_eV_per_atom": -1.094, "structure_is_from": "the Materials Project"}, {"formula": "H2", "share_of_atoms": 0.074}, {"formula": "Co", "share_of_atoms": 0.037}], "energy_above_that_mixture_meV_per_atom": 12}, "notes_on_the_results": {"notes": ["DFT reaches this structure both by itself and after a learned potential has taken the relaxation's first steps. No distortion of lower symmetry was looked for, except any that an order of spins or orbitals brings, so the crystal may be unstable against one.", "Another state ties with parallel spins, which are shown by convention.", "Through its 4 O, Zn shares corners with 4 P. Through its 6 O, each Co shares corners with 2 P. Through its 3 O, each P shares corners with 2 Zn and 1 Co.", "The formation energy is relative to hcp Zn, Co's fitted energy, H₂ molecules, black P (measured enthalpies usually start from red P or else from white P, which lies higher) and O₂'s fitted energy.", "The relaxed crystal is itself among the listed phases, one from the Materials Project, and the Materials Project or the COD lists a sample in its space group.", "The lowest calculated mixture of competing phases rests on the fitted energy of Co, with which that metal's compounds are usually off by 0.1 eV for each of its atoms, and seldom by over 0.3. Alloys and other metal-rich compounds of Co are left out in r²SCAN+U, and one of them might lower the mixture.", "The magnetic order is undecided, since the lowest states are too close to rank with confidence. The spins lie 7.0 Å or more apart and hardly couple, so they would be paramagnetic at all but the lowest temperatures.", "Occupations of the d shells' natural orbitals, out of 1 for each spin, with U = 2.3 eV on Co: Co1, majority 1.00 × 4, 0.99 and minority 1.00, 0.99, 0.10, 0.09, 0.03; Co2, majority 1.00 × 4, 0.99 and minority 1.00, 0.99, 0.11, 0.09, 0.03.", "The electrons with a U may settle in several states, and this is the lowest that a search found in this cell.", "The band gap is direct, at the zone-boundary point k = (0.5, 0, 0.5). Both edges of the gap belong to the minority spin. The valence bands are as high at the zone-boundary point k = (0.5, 0, 0), to within 0.01 eV. The conduction bands are as low at Γ, to within 0.01 eV. Here k is in the reciprocal axes of the conventional cell."]}, "run_times": {"relaxation_and_ground_state": ["The learned potential PET-OMat, first guess at the structure, which DFT may not use (54 atoms): 20 s on 4 vCPUs (AMD EPYC).", "r²SCAN+U single point, 22 runs: from 7 s (54 atoms, 12 k-points, light settings) to 35 s (54 atoms, 3×3×3 k-mesh, spin-polarised) on 16 vCPUs (AMD EPYC), summing to 7.3 min.", "r²SCAN+U search for the lowest filling of the orbitals, 3 runs (54 atoms, 4 k-points, spin-polarised, light settings): 60 s to 6.9 min each on 4 vCPUs (AMD EPYC), summing to 14 min.", "r²SCAN+U relaxation, 6 runs (spin-polarised): from 29 s (54 atoms, 12 k-points, 7 steps) to 2.0 min (108 atoms, 36 k-points, 2 steps) on 16 vCPUs (AMD EPYC), summing to 6.2 min.", "r²SCAN+U single point with band energies, 2 runs (54 atoms, 72 k-points, spin-polarised): 74 s (bands at 59 k-points) and 84 s (bands at 79 k-points) on 16 vCPUs (AMD EPYC).", "Together these used 5.3 vCPU-hours."]}}